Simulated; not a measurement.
{"formula": "Zr2Co2In", "space_group": "P4/mbm", "property": "surface energy and work function", "of": {"face": "(1 1 0)", "terminations": ["2 In, with Zr at 0.78 Å beneath it as cut", "Zr, with Co at 0.58 Å beneath it as cut"]}, "method": {"name": "r²SCAN on a slab", "program": "dft", "known_error": "In our r²SCAN tests on four faces of Fe and Ni, work functions were 0.25 to 1.0 eV too low, and Fe's mean surface energy matched measurement; other magnets' are untested."}, "notes": ["The slab was started in the crystal's magnetic order, and no other was tried at the face.", "The surface stress is rough: in our test on one face of a metal, it went from 0.8 to 1.9 N/m with the mesh and the thickness.", "The moments are sizes, for each element's outermost atoms, however deep those lie. Each is within a sphere whose radius is about 0.4 of its atom's shortest bond, so a change in that bond at the face changes the value by that alone.", "The cut breaks 23.5 Zr–In (3.15 Å), 11.7 Co–In (2.89 Å) and 11.7 Zr–Co (2.71 Å) bonds per nm², for the two new faces together.", "The slab's two sides differ, so its energy and stress are their means, and any pair of numbers is in the order of the terminations.", "The slab is bare and stoichiometric. A learned potential (PET-OMat) chose its cut and starting positions, from which r²SCAN relaxed it, with its middle held. A reconstruction may have been missed, and no other thickness was tried.", "The remaining notes are on the crystal's structure and ground state.", "r²SCAN puts the magnetic metals Cr, Fe and Co too low in energy beside many of their compounds, so one that has been made can seem unstable, most of all where that element is among its competing phases.", "r²SCAN can give a metal moments that are too large, or that the real one lacks, and can choose the wrong order."], "caution": "Some of these results are doubtful; see the notes after them.", "values": {"mean_surface_energy_J_per_m2": 1.89, "work_function_eV": [4.49, 3.33], "mean_tensile_surface_stress_averaged_over_directions_N_per_m": 1.4, "outer_atoms_move_out_from_slab_middle_A": [{"In": -0.09}, {"Zr": -0.37}], "moment_within_spheres_of_topmost_atoms_μB": [{"Co": 1.82}, {"Co": 1.68}], "their_moment_within_spheres_in_the_crystal_μB": [{"Co": 1.4}, {"Co": 1.4}]}, "structure": {"cell": {"a": 7.23, "c": 3.336}, "sites": [["Zr", "4g", 0.1738, 0.6738, 0], ["Co", "4h", 0.3826, 0.8826, 0.5], ["In", "2b", 0, 0, 0.5]], "relaxed_in": "r²SCAN", "starting_structure": "a calculated one from the Materials Project", "slab": {"atoms": 30, "thickness_A": 15.3, "surface_cell": {"a": 3.34, "b": 10.22, "gamma": 90.0}}}, "ground_state": {"method": "r²SCAN", "program": "dft", "energy_above_hull_meV_per_atom": 1, "magnetic_order": "antiferromagnetic"}, "notes_on_the_results": {"notes": ["The final run leaves forces of up to 0.30 eV/Å, so the slab isn't fully relaxed.", "Another cut of this face gives 1.87 J/m²."]}, "run_times": {"this_property": ["The learned potential PET-OMat, first guess at the structure, which DFT may not use (10 atoms): 10 s on 4 vCPUs (Intel Xeon).", "The learned potential PET-OMat, screening and relaxations of candidate slabs, 3 runs (at most 96 atoms): from 25 s (1 face) to 95 s (10 faces) on 16 vCPUs (Intel Xeon), summing to 2.6 min.", "r²SCAN relaxation in a fixed cell, 4 runs (spin-polarised, cell with vacuum): from 2.7 min (30 atoms, 44 k-points, 6 steps) to 5.4 min (30 atoms, 44 k-points, 7 steps) on 16 vCPUs (AMD EPYC), summing to 17 min.", "r²SCAN single point, 7 runs (spin-polarised): from 53 s (10 atoms, 1,224 k-points) to 5.8 min (30 atoms, 102 k-points, cell with vacuum) on 16 vCPUs (AMD EPYC), summing to 20 min.", "Together these used 11 vCPU-hours.", "These runs were for 4 cuts of its faces together."]}}